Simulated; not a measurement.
{"formula": "C8H11NO3S2", "space_group": "P-1", "property": "effective masses", "method": {"name": "r²SCAN+rVV10 without spin–orbit coupling or phonons, as the bare bands' conductivity masses, averaged over each edge's carriers at 300 K", "program": "The DFT code and BoltzTraP2 26.3.1"}, "notes": ["A carrier's mass is the harmonic mean over directions.", "The distance to the next band is the least at one k-point, among the states within 0.1 eV of the edge.", "Values are capped at 50 mₑ. A heavier mass is only rough, and the interpolation's noise can make it far too light.", "Coordinates of k are in the reciprocal axes of the conventional cell.", "The remaining notes are on the crystal's structure and ground state.", "In a crystal of molecules, the gap in r²SCAN+rVV10 was typically 35 to 45% narrower than by G₀W₀ in our tests."], "values": {"electron_mass_mₑ": 4.4, "electron_masses_by_direction_mₑ": {"at 4° from a": 1.7, "at 17° from b": 16, "at 6° from the normal to the ab plane": 43}, "electron_density_of_states_mass_mₑ": 6.6, "effective_density_of_conduction_states_at_300_K_per_cm3": 4.3e+20, "conduction_bottom_at": "zone-boundary point k = (0.5, 0, −0.5)", "distance_to_the_next_conduction_band_eV": 0.02, "hole_mass_mₑ": 3.2, "hole_masses_by_direction_mₑ": {"at 2° from a": 1.2, "at 22° from b": 7.9, "normal to the ab plane": "over 50"}, "hole_density_of_states_mass_mₑ": 5.2, "effective_density_of_valence_states_at_300_K_per_cm3": 3e+20, "valence_top_at": "zone-boundary point k = (0.5, −0.5, 0.5)", "distance_to_the_next_valence_band_eV": 0.26}, "structure": {"cell": {"a": 7.669, "b": 8.341, "c": 9.273, "alpha": 113.59, "beta": 92.4, "gamma": 110.22}, "sites": [["C", "2i", 0.0034, 0.4153, 0.1364], ["C", "2i", 0.0215, 0.7426, 0.9985], ["C", "2i", 0.1997, 0.8859, 0.1155], ["C", "2i", 0.1987, 0.1729, 0.6467], ["C", "2i", 0.2737, 0.2879, 0.455], ["C", "2i", 0.2759, 0.1071, 0.756], ["C", "2i", 0.3062, 0.3659, 0.1043], ["C", "2i", 0.3002, 0.9217, 0.6677], ["H", "2i", 0.1015, 0.5283, 0.8213], ["H", "2i", 0.1378, 0.1949, 0.3706], ["H", "2i", 0.1884, 0.8998, 0.2363], ["H", "2i", 0.1649, 0.8062, 0.5946], ["H", "2i", 0.2326, 0.0248, 0.117], ["H", "2i", 0.2699, 0.4235, 0.5355], ["H", "2i", 0.3156, 0.8423, 0.0792], ["H", "2i", 0.3577, 0.886, 0.755], ["H", "2i", 0.3882, 0.309, 0.3904], ["H", "2i", 0.3992, 0.938, 0.5886], ["H", "2i", 0.4126, 0.2211, 0.8292], ["O", "2i", 0.0554, 0.2035, 0.6494], ["O", "2i", 0.1507, 0.0739, 0.8631], ["O", "2i", 0.3166, 0.199, 0.549], ["N", "2i", 0.1507, 0.2382, 0.984], ["S", "2i", 0.2368, 0.5348, 0.2397], ["S", "2i", 0.4793, 0.6397, 0.8757]], "relaxed_in": "r²SCAN+rVV10", "starting_structure": "a measured one from the Crystallography Open Database"}, "ground_state": {"method": "r²SCAN+rVV10", "program": "dft", "energy_above_hull_meV_per_atom": 277, "magnetic_order": "none"}, "notes_on_the_results": {"notes": ["Holes, whose edge lies at the zone-boundary point k = (0.5, −0.5, 0.5): 1.23 mₑ at 2° from a, 7.90 at 22° from b and 460 normal to the ab plane, with a harmonic mean of 3.19. Their density-of-states mass, with all bands and valleys, is 5.19 mₑ. At the edge's own wavevector, the next band lies 0.43 eV lower. Among the states within 0.1 eV of the edge, that vertical distance falls to about 0.26 eV.", "The remaining notes are on the crystal's structure and ground state.", "Its volume ends 8% smaller than in the measured structure from which it began. The calculation leaves out thermal and zero-point expansion."], "on_the_method": {"known_error": "We have no test on crystals of molecules or on bands as narrow as its electrons' and holes', whose masses depend strongly on the functional, and whose real carriers often hop as small polarons."}}, "run_times": {"this_property": ["r²SCAN+rVV10 single point with band energies, 6 runs (50 atoms, 3×3×3 k-mesh): from 6 s (bands at 7 k-points) to 47 s (bands at 320 k-points) on 16 vCPUs (AMD EPYC), summing to 2.2 min.", "BoltzTraP2, band interpolation and Boltzmann transport (50 atoms, 4 bands, 325 irreducible k-points): 5 s on 4 vCPUs (AMD EPYC).", "Together these used 36 vCPU-minutes."]}}